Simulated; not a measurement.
{"formula": "C18H32CuN2O16", "space_group": "P-1", "property": "refractive index and optical absorption", "method": {"name": "r²SCAN+rVV10 by independent particles, moved to HSE06's gap, without excitons, local fields, phonons or spin–orbit coupling", "program": "dft", "known_error": "We have no test on magnets, and in our tests on 54 other crystals with direct gaps over 1.2 eV, it missed the refractive index measured below the gap by 3% on average."}, "notes": ["The onsets share the error of HSE06's gap. In our tests on nine magnetic oxides of copper, HSE06's gap was always wider than the measured one, by 1.4 eV on average.", "Coordinates of k are in the reciprocal axes of the conventional cell.", "The remaining notes are on the crystal's structure and ground state.", "r²SCAN binds monovalent Cu in oxides too weakly against divalent Cu and the metal, by about 0.1 eV for each Cu atom in our test against measurement. So it makes Cu₂O unstable against CuO and Cu, though the real one is stable.", "Without a U, the gap in r²SCAN+rVV10 of a compound with moments on an open d shell can be several times too narrow.", "r²SCAN+rVV10 can choose the wrong magnetic order, or give one to a crystal that really has none."], "caution": "Some of these results are doubtful; see the notes after them.", "structure": {"cell": {"a": 6.489, "b": 9.081, "c": 10.789, "alpha": 111.63, "beta": 98.95, "gamma": 94.76}, "sites": [["N", "2i", 0.2695, 0.3221, 0.613], ["H", "2i", 0.0121, 0.2407, 0.881], ["H", "2i", 0.0255, 0.0253, 0.3724], ["H", "2i", 0.1494, 0.2873, 0.0266], ["H", "2i", 0.1888, 0.5962, 0.2052], ["H", "2i", 0.2359, 0.6107, 0.8824], ["H", "2i", 0.2328, 0.596, 0.4236], ["H", "2i", 0.2475, 0.0257, 0.4926], ["H", "2i", 0.2976, 0.2467, 0.667], ["H", "2i", 0.3274, 0.8849, 0.9466], ["H", "2i", 0.2757, 0.0314, 0.3332], ["H", "2i", 0.3155, 0.1714, 0.8318], ["H", "2i", 0.3224, 0.4258, 0.8651], ["H", "2i", 0.3269, 0.7504, 0.2122], ["H", "2i", 0.3715, 0.0329, 0.7065], ["H", "2i", 0.38, 0.0135, 0.0988], ["H", "2i", 0.5034, 0.5959, 0.8844], ["Cu", "1a", 0, 0, 0], ["C", "2i", 0.1368, 0.2894, 0.2514], ["C", "2i", 0.192, 0.0732, 0.4165], ["C", "2i", 0.1991, 0.3513, 0.404], ["C", "2i", 0.2188, 0.251, 0.4758], ["C", "2i", 0.242, 0.5159, 0.4774], ["C", "2i", 0.2963, 0.584, 0.6186], ["C", "2i", 0.3046, 0.4816, 0.6885], ["C", "2i", 0.3445, 0.5299, 0.8388], ["C", "2i", 0.3536, 0.7639, 0.6871], ["O", "2i", 0.0588, 0.1426, 0.1923], ["O", "2i", 0.135, 0.2143, 0.9308], ["O", "2i", 0.1631, 0.3864, 0.1955], ["O", "2i", 0.1853, 0.7062, 0.2137], ["O", "2i", 0.2709, 0.9266, 0.0305], ["O", "2i", 0.3155, 0.8415, 0.6139], ["O", "2i", 0.3954, 0.1516, 0.7577], ["O", "2i", 0.444, 0.8216, 0.8113]], "relaxed_in": "r²SCAN+rVV10", "starting_structure": "a measured one from the Crystallography Open Database"}, "values": {"refractive_index_at_long_wavelengths": 1.61, "electronic_permittivity": 2.59, "refractive_index_at_589_nm": 1.63, "refractive_index_at_589_nm_by_polarisation": {"at 5° from a": 1.47, "at 26° from b": 1.67, "at 51° from c": 1.73}, "birefringence_at_long_wavelengths": 0.238, "birefringence_at_589_nm": 0.255, "abbe_number": 48, "onset_of_direct_absorption_at_1_per_μm_eV": 5.58, "onset_above_band_gap_eV": 1.16, "onset_of_direct_absorption_at_10_per_μm_eV": 6.28, "direct_absorption_at_589_nm_per_μm": 0, "efficiency_of_an_ideal_solar_cell_0.5_μm_thick_by_direct_absorption_percent": 0.0}, "ground_state": {"method": "r²SCAN+rVV10", "program": "dft", "energy_above_hull_meV_per_atom": 119, "magnetic_order": "ferromagnetic", "kind_of_order_is_decided_in_this_method": false}, "notes_on_the_results": {"notes": ["Every transition is moved up by 2.72 eV, which makes the least direct gap 4.48 eV, as in HSE06. The band gap in HSE06 is 4.43 eV, and without a phonon or the flip of a spin nothing is absorbed between the two.", "The transition across r²SCAN+rVV10's least direct gap, at the zone-boundary point k = (0, 0.5, −0.5), is forbidden or nearly so: its Kane energy 2|p|²/m is under 0.01 eV. The first transition at that point whose mean Kane energy is 1 eV or more lies 2.13 eV higher.", "Direct absorption that is under 1 per μm, but can still matter in a thick piece, begins at the least direct gap of 4.48 eV.", "Some polarisation reaches 1 per μm at 5.20 eV, but from 5.28 to 5.56 eV none does, and only at 5.87 eV do they all. The first polarisation lies at 45° from c and the last at 45° from b, 85° apart. In between, the strongest absorption falls back to 0.03 per μm, at 5.39 eV.", "Up to 11 eV, the mean ε₂, smoothed by 0.1 eV, has peaks of 2.8 at 6.7 eV, 2.6 at 7.2 eV, 1.8 at 8.6 eV and 0.96 at 9.4 eV.", "The shift exceeds the gap that it corrects, so the strength of the absorption near the edge is uncertain. Where that absorption is strong, the index is uncertain too, even at long wavelengths. In a magnet one shift for all transitions is crude, and those within an ion's own shell, which colour many such crystals, are missing. Local fields, which are strong in a molecule or a molecular ion, would lower the index most along its bonds, and can halve the birefringence, though they hardly changed a carbonate's.", "A weaker band lies below the main absorption, and the onset at 1 per μm may be either's.", "The remaining notes are on the crystal's structure and ground state.", "Its volume ends 7% smaller than in the measured structure from which it began. The calculation leaves out thermal and zero-point expansion.", "The magnetic order is undecided, since the lowest states are too close to rank with confidence."]}, "run_times": {"this_property": ["HSE06 single point with band energies (69 atoms, 18 k-points, bands at 8 k-points, spin-polarised): 90 s on 32 vCPUs (Intel Xeon).", "r²SCAN+rVV10 single point with independent-particle optics (69 atoms, 96 k-points, 266 bands, k·p interpolation between the k-points, spin-polarised): 7.6 min on 16 vCPUs (Intel Xeon).", "r²SCAN+rVV10 single point with independent-particle optics (69 atoms, 96 k-points, 1 k-point for the optics, 86 empty bands, spin-polarised): 4.7 min on 16 vCPUs (Intel Xeon).", "Together these used 4.1 vCPU-hours."]}}